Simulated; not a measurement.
{"formula": "Cd2GeSiP4", "space_group": "I-4", "property": "surface energy and band edges", "of": {"face": "(0 0 1)", "terminations": ["2 P, with CdSi at 1.30 Å beneath it as cut", "CdGe, with 2 P at 1.36 Å beneath it as cut"]}, "method": {"name": "r²SCAN on a slab", "program": "dft"}, "notes": ["The cut breaks 6.1 Cd–P (2.56 Å) and 6.1 Ge–P (2.34 Å) bonds per nm², for the two new faces together.", "The slab's two sides differ, so its energy and stress are their means, and any pair of numbers is in the order of the terminations.", "The slab is bare and stoichiometric. A learned potential (PET-OMat) chose its cut.", "The remaining notes are on the crystal's structure and ground state.", "The gap in r²SCAN is typically 20 to 30% too narrow, by our tests."], "caution": "Some of these results are doubtful; see the notes after them.", "values": {"mean_surface_energy_J_per_m2": null, "ionisation_energy_eV": null, "electron_affinity_eV": null}, "structure": {"cell": {"a": 5.728, "c": 10.65}, "sites": [["Cd", "2a", 0, 0, 0], ["Cd", "2c", 0, 0.5, 0.25], ["Ge", "2b", 0, 0, 0.5], ["Si", "2d", 0, 0.5, 0.75], ["P", "8g", 0.2101, 0.2561, 0.628]], "relaxed_in": "r²SCAN", "starting_structure": "a calculated one from the Open Quantum Materials Database", "slab": {"atoms": 32, "thickness_A": 21.3, "surface_cell": {"a": 5.73, "b": 5.73, "gamma": 90.0}}}, "ground_state": {"method": "r²SCAN", "program": "dft", "energy_above_hull_meV_per_atom": 0, "magnetic_order": "none"}, "notes_on_the_results": {"notes": ["As cut, the slab has an electric field inside, from a polar cut or from charge that passes between its sides, and it wasn't relaxed. Another termination of this face needn't have one. Such a field tilts a slab's levels, and makes its energy depend on its thickness. So its figures are unreliable, and none is given as a value."], "on_the_method": {"known_error": "None applies, since it gives no value."}}, "run_times": {"this_property": ["The learned potential PET-OMat, first guess at the structure, which DFT may not use (8 atoms): 7 s on 4 vCPUs (AMD EPYC).", "The learned potential PET-OMat, screening and relaxations of candidate slabs, 3 runs (at most 128 atoms): from 52 s (1 face) to 4.3 min (14 faces) on 16 vCPUs, summing to 6.1 min.", "r²SCAN single point, 26 runs: from 12 s (16 atoms, 105 k-points) to 4.5 min (64 atoms, 54 k-points, cell with vacuum) on 16 vCPUs, summing to 24 min.", "r²SCAN single point, 9 runs: from 12 s (8 atoms, 60 k-points) to 50 s (48 atoms, 4 k-points, cell with vacuum) on 4 vCPUs, summing to 3.6 min.", "r²SCAN relaxation in a fixed cell, 8 runs (cell with vacuum): from 17 s (24 atoms, 9 k-points, 5 steps) to 2.1 min (64 atoms, 12 k-points, 8 steps) on 16 vCPUs (AMD EPYC), summing to 7.0 min.", "r²SCAN single point with band energies, 4 runs (cell with vacuum): from 64 s (40 atoms, 9 k-points, bands at 20 k-points) to 4.5 min (64 atoms, 16 k-points, bands at 20 k-points) on 16 vCPUs, summing to 9.9 min.", "r²SCAN single point with band energies (8 atoms, 4×4×4 k-mesh, bands at 1 k-point): 9 s on 4 vCPUs (AMD EPYC).", "HSE06 single point with band energies (8 atoms, 4×4×4 k-mesh, bands at 1 k-point): 21 s on 16 vCPUs (Intel Xeon).", "HSE06 single point, 4 runs (cell with vacuum): from 2.0 min (24 atoms, 4 k-points) to 28 min (48 atoms, 6 k-points) on 16 vCPUs (AMD EPYC), summing to 74 min.", "Together these used 33 vCPU-hours.", "These runs were for 6 cuts of its faces together."]}}